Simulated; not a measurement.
{"formula": "La2MgIr3Ge4", "space_group": "P-4m2", "property": "electric field gradients and quadrupole couplings", "method": {"name": "r²SCAN", "program": "dft", "known_error": "In our tests on 74 crystals, 83 quadrupole couplings of various elements lay typically 10% from the measured ones, and within 25% four times in five, though small ones can be far off."}, "notes": ["Spin–orbit coupling is left out, which can move the gradients at and beside Ir. In our tests it moved some heavy elements' by next to nothing, and Bi's in Bi₂Se₃ by over half."], "caution": "Some of these results are doubtful; see the notes after them.", "structure": {"cell": {"a": 4.324, "c": 10.406}, "sites": [["La", "2g", 0, 0.5, 0.2625], ["Mg", "1a", 0, 0, 0], ["Ir", "1b", 0.5, 0.5, 0], ["Ir", "2g", 0, 0.5, 0.6198], ["Ge", "1c", 0.5, 0.5, 0.5], ["Ge", "1d", 0, 0, 0.5], ["Ge", "2g", 0, 0.5, 0.8566]], "relaxed_in": "r²SCAN", "starting_structure": "a calculated one from the Alexandria database"}, "values": {"sites": null}, "ground_state": {"method": "r²SCAN", "program": "dft", "energy_above_hull_meV_per_atom": 44, "magnetic_order": "none"}, "notes_on_the_results": {"notes": ["The gradients are for atoms at rest. Vzz is the tensor's principal value of largest size, in 10²¹ V/m², and η its asymmetry. C_Q is the size of eQVzz/h, for ¹⁹¹Ir, which has spin 3/2 and Q = +816 mb (Stone, IAEA, INDC(NDS)-0833, 2021). A site's number counts its element's sites in the structure's order. None is given as a value, since a gradient at Ir didn't settle.", "At Ir1, Vzz = −5.35 along c and η = 0, so ¹⁹¹Ir has C_Q = 106 MHz and its NQR line at 52.8 MHz.", "The gradient at Ir2 didn't settle, since its Vzz of about +1.23 changes by 0.31 on a coarser mesh of k-points.", "By Löwdin's projections, Ir1's d orbitals hold 8.18 electrons, and dxy + dx²−y² − (dxz + dyz)/2 − dz² is +0.02, with z along the axis of Vzz. These counts move charge from anions to cations, so they compare only between sites with like neighbours, and to about 0.03 electron. A positive imbalance makes Vzz more positive, but uneven p orbitals, which aren't counted, often outweigh it.", "Vzz at other sites: La +5.80, Mg +0.50, Ge1 −4.72, Ge2 −5.08, Ge3 +0.72.", "At another element's site that isn't called unsure, a coarser mesh of k-points may change the gradient by up to a quarter, or by 0.04 × 10²¹ V/m² where it is small."]}, "run_times": {"this_property": ["r²SCAN single point with electric field gradients (10 atoms, 2,000 k-points, 800 eV cutoff): 1.7 min on 16 vCPUs (AMD EPYC).", "r²SCAN single point with electric field gradients (10 atoms, 968 k-points, 800 eV cutoff): 3.2 min on 4 vCPUs (AMD EPYC).", "r²SCAN single point (10 atoms, 432 k-points): 38 s on 4 vCPUs (AMD EPYC).", "Together these used 43 vCPU-minutes."]}}